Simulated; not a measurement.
{"material": "amorphous Fe₆₃B₂₂Zr₁₅", "nominal_atomic_percent": {"B": 22.0, "Fe": 63.0, "Zr": 15.0}, "how_its_cells_were_made": "The learned potential PET-OMat-S 1.0 cooled 4 melts of about 100 atoms (starting temperature 3100 to 3300 K) at 84 to 91 K/ps, with its pressure corrected to DFT's, to 45% of their starting temperature, and then to 300 K in a few ps. VASP, in r²SCAN at one k-point, with collinear spin from a ferromagnetic start, then relaxed each glass's atoms and volume at 0 K. So fast a quench leaves more disorder than a real glass has, and the composition may really crystallise or unmix.", "cell": "Number 2 of 4. One cell's values scatter about the glass's.", "atoms_in_the_cell": {"B": 22, "Fe": 63, "Zr": 15}, "structure": {"method": "A learned potential's quench, relaxed in r²SCAN by VASP.", "cubic_cell_side_angstrom": 10.631, "positions_angstrom": {"B": [[10.37, 5.9, 6.58], [9.88, 10.11, 4.27], [6.55, 3.29, 3.59], [6.29, 0.17, 9.11], [3.02, 9.69, 4.5], [3.07, 5.68, 5.81], [7.3, 2.23, 2.41], [9.15, 0.91, 7.96], [0.16, 10.29, 5.74], [7.81, 3.79, 7.62], [1.73, 2.52, 5.1], [0.56, 4.89, 3.61], [5.15, 2.76, 4.63], [9.04, 4.33, 0.04], [8.46, 8.51, 0.99], [3.07, 0.92, 7.12], [2.53, 7.11, 6.51], [5.53, 2.13, 6.3], [4.78, 8.59, 2.05], [3.89, 2.41, 1.4], [1.7, 6.97, 9.64], [0.09, 10.32, 2.68]], "Fe": [[7.7, 4.92, 9.29], [3.39, 2.81, 6.27], [10.27, 4.94, 1.63], [10.4, 6.06, 9.83], [1.86, 6.21, 2.84], [8.94, 2.69, 9.07], [8.24, 6.52, 0.28], [2.63, 10.45, 8.82], [9.37, 8.55, 9.7], [1.1, 6.48, 5.15], [6.92, 1.35, 4.51], [7.81, 9.59, 7.76], [9.61, 10.27, 0.87], [8.9, 0.82, 3.07], [8.43, 5.3, 6.11], [3.67, 3.96, 10.57], [3.04, 2.41, 8.76], [0.03, 0.75, 9.72], [3.96, 6.7, 1.53], [9.1, 8.84, 2.9], [7.16, 1.68, 7.63], [10.23, 9.76, 7.74], [4.0, 6.32, 9.59], [8.18, 0.55, 9.75], [4.82, 1.01, 7.97], [9.85, 4.57, 7.99], [1.76, 3.66, 2.16], [6.84, 5.32, 4.23], [5.26, 1.7, 2.78], [4.83, 4.7, 5.55], [5.5, 7.87, 0.3], [2.37, 1.67, 0.26], [0.98, 8.98, 9.58], [0.25, 1.65, 1.76], [3.01, 8.33, 0.11], [6.14, 10.43, 6.33], [8.83, 0.4, 5.92], [1.6, 8.89, 6.31], [7.18, 9.02, 9.99], [9.55, 6.3, 3.61], [2.02, 5.62, 0.48], [1.0, 8.81, 3.95], [4.44, 6.68, 7.16], [6.37, 6.86, 8.81], [1.51, 10.23, 0.93], [4.33, 0.85, 5.21], [2.83, 8.96, 2.49], [8.79, 2.3, 0.9], [2.86, 8.01, 8.29], [7.58, 4.5, 1.73], [0.28, 4.08, 5.6], [2.42, 4.35, 4.46], [0.11, 1.46, 4.48], [7.48, 9.59, 4.45], [3.94, 9.37, 6.42], [0.53, 7.31, 7.85], [9.07, 2.7, 6.44], [8.71, 7.01, 8.03], [5.83, 5.37, 0.23], [5.04, 9.0, 8.6], [6.91, 3.52, 5.76], [5.04, 9.89, 3.65], [2.02, 0.46, 5.57]], "Zr": [[4.37, 10.61, 0.31], [2.07, 5.02, 7.89], [6.13, 2.54, 0.05], [9.07, 3.46, 3.73], [0.69, 3.46, 10.19], [9.52, 8.11, 5.63], [4.52, 4.43, 2.67], [0.32, 7.75, 1.36], [3.93, 7.36, 4.28], [6.54, 7.51, 6.09], [2.59, 1.11, 3.05], [6.85, 7.27, 2.58], [0.74, 1.89, 7.35], [5.35, 4.16, 8.06], [6.98, 10.44, 1.76]]}}, "density": {"method": "The volume that VASP's r²SCAN gave after the learned potential's quench.", "known_error": "Against 31 measured amorphous metals it was 3% high on average, and its root-mean-square error in a change was 9%.", "g_per_cm3": 7.08}}